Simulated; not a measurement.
{"formula": "VNiAs", "space_group": "Pnma", "property": "altermagnetism and spin splitting", "method": {"name": "r²SCAN", "program": "dft", "known_error": "Its classing of a given order agreed with a second analysis for all 137 antiferromagnets in our tests, so it is as sure as the calculated order and structure."}, "notes": ["In the calculated order, spins are opposed in half of the V–V pairs at 3.07 Å and in all at 3.23 Å. The real crystal's pattern can be another.", "The remaining notes are on the crystal's structure and ground state.", "r²SCAN can give a metal moments that are too large, or that the real one lacks, and can choose the wrong order.", "r²SCAN's large moments on V made several metals' volumes over 5% too large in our tests."], "caution": "The crystal's structure or ground state is in some doubt; see the notes after the results.", "values": {"is_altermagnet": false, "largest_spin_moment_within_a_sphere_μB": 1.8, "best_other_order_less_best_altermagnet_meV_per_magnetic_atom": -57}, "structure": {"cell": {"a": 6.081, "b": 3.7, "c": 7.058}, "sites": [["V", "4c", 0.0273, 0.25, 0.1722], ["Ni", "4c", 0.1442, 0.25, 0.5642], ["As", "4c", 0.2638, 0.25, 0.8758]], "relaxed_in": "r²SCAN", "starting_structure": "a calculated one from the Materials Project"}, "ground_state": {"method": "r²SCAN", "program": "dft", "energy_above_hull_meV_per_atom": 0, "magnetic_order": "antiferromagnetic"}, "notes_on_the_results": {"notes": ["It isn't an altermagnet, since a translation takes one spin's atoms to the other's, which makes the two spins' bands the same at every k-point. Of the orders that were searched, the best altermagnet lies 57 meV per V higher. That compares the best order of each sort on the structure and k-points of the search's rougher runs, and so leaves out what each gains by relaxing.", "The remaining notes are on the crystal's structure and ground state.", "Learned potentials relaxed some other structures of this formula and put them higher, and DFT didn't calculate them, so one may still be lower.", "In its magnetic order, a distortion shifts atoms by up to 0.01 Å, which is averaged out in the structure that is given."]}}